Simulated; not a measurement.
{"formula": "Cs2CoP4O12", "space_group": "P2_1/c", "property": "Bader charges", "method": {"name": "r²SCAN+U (U = 2.3 eV on Co), with Bader's analysis of the density", "program": "our DFT code", "known_error": "In our tests on over 100 crystals, our DFT code's and VASP's mean charges of an element differed by 0.01 e in the median, and by about 0.3 e at most, in perchlorates, where our DFT code's match a calculation with all the electrons."}, "notes": ["Sites are numbered by element in the order of the structure's list, and are given only where an element's atoms differ by 0.05 e or more.", "A Bader charge is not an oxidation state: in a salt it's usually smaller, and in an alloy it also counts how the atoms share the space.", "Our own script averages the atoms' charges, and gives any maximum of the density on a bond between two like atoms of a non-metal or metalloid to those atoms.", "The remaining notes are on the crystal's structure and ground state.", "In our tests on oxides, the gap in r²SCAN with a U missed measured ones by 0.5 eV on average, and was about as often too wide as too narrow.", "r²SCAN+U can choose the wrong magnetic order, or give one to a crystal that really has none."], "values": {"mean_charges_e": {"Cs": 0.92, "Co": 1.52, "P": 3.85, "O": -1.56}, "charges_of_unlike_sites_e": {"O1": -1.61, "O2": -1.56, "O3": -1.55, "O4": -1.53, "O5": -1.6, "O6": -1.6, "O7": -1.55, "O8": -1.54, "O9": -1.54, "O10": -1.54, "O11": -1.61, "O12": -1.54}, "mean_basin_volumes_Å3": {"Cs": 38.1, "Co": 9.2, "P": 2.9, "O": 17.0}}, "structure": {"cell": {"a": 8.48, "b": 12.205, "c": 12.933, "beta": 111.06}, "sites": [["Cs", "4e", 0.0882, 0.1083, 0.3283], ["Cs", "4e", 0.2466, 0.0606, 0.0233], ["Co", "4e", 0.4579, 0.7312, 0.189], ["P", "4e", 0.1254, 0.7324, 0.9731], ["P", "4e", 0.1774, 0.1445, 0.692], ["P", "4e", 0.43, 0.7251, 0.9297], ["P", "4e", 0.4764, 0.0426, 0.6835], ["O", "4e", 0.0319, 0.1487, 0.569], ["O", "4e", 0.0727, 0.6565, 0.4271], ["O", "4e", 0.1016, 0.1129, 0.7741], ["O", "4e", 0.202, 0.7154, 0.0953], ["O", "4e", 0.2469, 0.677, 0.9152], ["O", "4e", 0.2801, 0.0418, 0.6682], ["O", "4e", 0.2828, 0.2458, 0.7084], ["O", "4e", 0.4188, 0.6996, 0.3367], ["O", "4e", 0.4224, 0.6011, 0.7123], ["O", "4e", 0.4748, 0.0711, 0.3319], ["O", "4e", 0.4727, 0.114, 0.5777], ["O", "4e", 0.4879, 0.2302, 0.9559]], "relaxed_in": "r²SCAN+U (U = 2.3 eV on Co)", "starting_structure": "a calculated one from the Materials Project"}, "ground_state": {"method": "r²SCAN+U", "program": "our DFT code", "energy_above_hull_meV_per_atom": 0, "magnetic_order": "antiferromagnetic"}, "notes_on_the_results": {"notes": ["The basins leave out 3% of the cell, where the density is under 0.001 electrons per bohr³."]}, "run_times": {"this_property": ["Our DFT code, r²SCAN+U single point with Bader charges (76 atoms, 45 k-points, spin-polarised): 7.5 min on 16 vCPUs (AMD EPYC)."]}}